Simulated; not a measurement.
{"formula": "Y2MnC2", "space_group": "C2/m", "property": "electric field gradients and quadrupole couplings", "method": {"name": "r²SCAN", "program": "dft", "known_error": "In our tests on 74 crystals, none a known magnet or with a U, 83 quadrupole couplings lay typically 10% from the measured ones, but small ones can be far off, and in four salts with nearly degenerate d orbitals Fe's Mössbauer splittings were mostly 1.6 to 3 times too large."}, "notes": ["The gradients are for atoms at rest. Vzz is the tensor's principal value of largest size. A coupling is the size of eQVzz/h, for the isotope's tabulated quadrupole moment Q (Stone, IAEA, INDC(NDS)-0833, 2021). A site's number counts its element's sites in the structure's order.", "The gradients are those of the magnetic state, whose order, uneven filling of the orbitals or slight distortion can give a site a gradient or an asymmetry that the structure's symmetry forbids. Where it makes a site's atoms differ, the largest is given. An NQR line leaves out the hyperfine field of that order, which would split it.", "The remaining notes are on the crystal's structure and ground state.", "r²SCAN can give a metal moments that are too large, or that the real one lacks, and can choose the wrong order."], "caution": "Some of these results are doubtful; see the notes after them.", "structure": {"cell": {"a": 11, "b": 5.083, "c": 6.734, "beta": 119.59}, "sites": [["Y", "4i", 0.0323, 0, 0.2712], ["Y", "4i", 0.3211, 0, 0.8905], ["Mn", "4i", 0.3683, 0, 0.3722], ["C", "4i", 0.1855, 0, 0.1117], ["C", "4i", 0.4861, 0, 0.709]], "relaxed_in": "r²SCAN", "starting_structure": "a calculated one from the Alexandria database"}, "values": {"sites": {"Y1": {"Vzz_1e21_V_per_m2": -5.64, "asymmetry": 0.4}, "Y2": {"Vzz_1e21_V_per_m2": -6.9, "asymmetry": 0.83}, "Mn": {"Vzz_1e21_V_per_m2": -11.3, "asymmetry": 0.35, "Vzz_axis": "towards a neighbouring C", "isotope": "55Mn", "quadrupole_coupling_size_MHz": 90.2, "highest_NQR_line_MHz": 26.4}, "C1": {"Vzz_1e21_V_per_m2": -1.21, "asymmetry": 0.03}, "C2": {"Vzz_1e21_V_per_m2": -1.05, "asymmetry": 0.55}}}, "ground_state": {"method": "r²SCAN", "program": "dft", "energy_above_hull_meV_per_atom": 30, "magnetic_order": "antiferromagnetic"}, "notes_on_the_results": {"notes": ["By Löwdin's projections, Mn's d orbitals hold 5.57 electrons, and dxy + dx²−y² − (dxz + dyz)/2 − dz² is −0.01, with z along the axis of Vzz. These counts move charge from anions to cations, so they compare only between sites with like neighbours, and to about 0.03 electron. A positive imbalance makes Vzz more positive, but uneven p orbitals, which aren't counted, often outweigh it.", "At Y1, Y2, C1 and C2, a coarser mesh of k-points may change the gradient by up to a quarter, or by 0.04 × 10²¹ V/m² where it is small.", "Where the asymmetry is near 1, Vzz's sign and axis say little.", "The remaining notes are on the crystal's structure and ground state.", "Another structure of this formula, one built by analogy with a form of Y₂ReC₂, in space group Pnma, lies 6 meV per atom below the crystal."]}, "run_times": {"this_property": ["r²SCAN single point with electric field gradients, 2 runs (20 atoms, spin-polarised): 43 s (280 k-points) and 71 s (560 k-points) on 16 vCPUs (AMD EPYC).", "r²SCAN single point (20 atoms, 280 k-points, spin-polarised): 56 s on 16 vCPUs (AMD EPYC).", "Together these used 45 vCPU-minutes."]}}